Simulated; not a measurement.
{"formula": "VPd2Pt6", "space_group": "C2/m", "property": "magnetic ground state among collinear orders", "method": {"name": "r²SCAN", "program": "dft", "known_error": "On metals of V to Ni other than oxides and halides in our tests, it told rightly whether a magnet has a net moment or is an antiferromagnet in 82 of 96, made strong magnets' net moments 14% too large on average, and gave moments to 13 of 22 that have no magnetic order. Its competing phases and elements may have used any of our builds. Put on one zero, their energies agreed within 0.13 meV per atom in nine of ten, but about one magnetic run in fifty ended in another state."}, "notes": ["The moments are spins alone, and a site's is that within a sphere whose radius is about 0.4 of its atom's shortest bond.", "A label such as Pt1 counts that element's sites, in the structure's order.", "The values with spin–orbit coupling rest on a further run, with no atom moved and the spins started along c. All the others leave it out.", "Plain r²SCAN's moments in the antiferromagnetic metals that we tested were about right where the measured ones are large, but 1 to 2 μB too high where those are about 2 μB or less. Plain r²SCAN also gives moments, small or large, to many metals that have no magnetic order."], "caution": "Some of these results are doubtful; see the notes after them.", "structure": {"cell": {"a": 12.053, "b": 2.774, "c": 8.277, "beta": 103.13}, "sites": [["V", "2a", 0, 0, 0], ["Pd", "4i", 0.3395, 0, 0.7824], ["Pt", "4i", 0.0036, 0, 0.6765], ["Pt", "4i", 0.3341, 0, 0.4466], ["Pt", "4i", 0.3362, 0, 0.1055]], "relaxed_in": "r²SCAN", "starting_structure": "a calculated one from the Alexandria database"}, "values": {"magnetic_order": "antiferromagnetic", "kind_of_order_is_decided_in_this_method": true, "net_moment_μB_per_formula_unit": 0.0, "site_moments_μB": {"V": [1.24, -1.24], "Pt1": [0.04, -0.04]}, "with_spin_orbit": {"sizes_of_spin_moments_μB": {"V": 1.27}}, "without_it_on_the_same_k_points": {"sizes_of_spin_moments_μB": {"V": 1.25}}, "list_of_orders": [{"order": "the ground state's order (spins opposed in all of the V–V pairs at 2.80 Å, half at 6.13 Å and none at 8.29 Å)", "energy_meV_per_magnetic_atom": -90}, {"order": "spins opposed in all of the V–V pairs at 2.80 Å, half at 6.13 Å and half at 8.29 Å", "energy_meV_per_magnetic_atom": -90}, {"order": "spins opposed in all of the V–V pairs at 2.80 Å, half at 6.13 Å and all at 8.29 Å", "energy_meV_per_magnetic_atom": -87}, {"order": "spins opposed in half of the V–V pairs at 2.80 Å, 3/4 at 6.13 Å and all at 8.29 Å", "energy_meV_per_magnetic_atom": -20}, {"order": "parallel spins", "energy_meV_per_magnetic_atom": 0}]}, "ground_state": {"method": "r²SCAN", "program": "dft", "energy_above_hull_meV_per_atom": 58}, "notes_on_the_results": {"notes": ["By their coarse meshes of k-points, the list's energies can be several meV off.", "Spins are opposed in all of the V–V pairs at 2.77 Å. The spins form alternating (110) layers, 2.7 Å apart.", "This is the lowest state found from ten collinear starts. The list's distances and energies, per V, are from rougher runs with fewer k-points, on the structure relaxed from parallel spins. With the two compared states relaxed and with the full k-points, this state lies 92 meV per V below parallel spins. The list leaves out further states, from −18.5 up."]}}